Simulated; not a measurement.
{"formula": "Tl2LaP2S7", "space_group": "C2/m", "property": "large polarons", "method": {"name": "r²SCAN+rVV10, by Fröhlich's model and Feynman's solution of it, from the band masses, the Born charges and the vibrations at Γ, with the response to a field in r²SCAN", "program": "dft", "known_error": "In our tests on six simple semiconductors and halides, the electrons' coupling lay within 20% of the value that follows from measurements in five (listed by Devreese, arXiv:cond-mat/0004497) and was half of it in CuCl (whose measured phonon we took from memory), and holes, edges of d or f bands and compounds of Pb, Bi or Po weren't tested."}, "notes": ["Spin–orbit coupling is left out. Where an edge is made of the levels of Tl, other than s levels, it can change that carrier's mass severalfold, and the other values change with the mass.", "Masses are in electron masses, at the polar phonons' energy from each band edge, and α is the Fröhlich coupling. The model leaves out short-range forces, which can trap a carrier whatever its α.", "Here k is in the reciprocal vectors of the cell that is given.", "The remaining notes are on the crystal's structure and ground state.", "The gap in r²SCAN+rVV10 is typically 20 to 30% too narrow, by our tests."], "caution": "Some of these results are doubtful; see the notes after them.", "values": {"electron_frohlich_coupling": null, "electron_polaron_binding_meV": null, "electron_polaron_mass_m_e": null, "hole_frohlich_coupling": null, "hole_polaron_binding_meV": null, "hole_polaron_mass_m_e": null, "mean_longitudinal_polar_phonon_meV": null}, "structure": {"cell": {"a": 20.618, "b": 6.639, "c": 9.272, "beta": 108.07}, "sites": [["Tl", "4i", 0.0096, 0, 0.252], ["Tl", "4i", 0.3154, 0, 0.6761], ["La", "4i", 0.3466, 0, 0.1628], ["P", "4i", 0.1645, 0, 0.0698], ["P", "4i", 0.4536, 0, 0.5349], ["S", "4i", 0.2133, 0, 0.906], ["S", "4i", 0.2324, 0, 0.2825], ["S", "4i", 0.4897, 0, 0.7618], ["S", "8j", 0.0994, 0.2504, 0.5592], ["S", "8j", 0.1028, 0.2451, 0.0417]], "relaxed_in": "r²SCAN+rVV10", "starting_structure": "a calculated one from the Materials Project"}, "ground_state": {"method": "r²SCAN+rVV10", "program": "dft", "energy_above_hull_meV_per_atom": 0, "magnetic_order": "none"}, "notes_on_the_results": {"notes": ["A vibration at Γ is imaginary, at 49i cm⁻¹, so the crystal would distort. That vibration's kinetic energy is 69% S and 28% La.", "ε∞ is 5.66. What follows is for the undistorted crystal, and leaves out any vibration that stays imaginary with the long wave's own field. By the others, 1/ε∞ − 1/ε₀, as a mean over directions, is 0.132. The longitudinal polar modes that screen most lie between 4 and 38 meV. One mean stands for them only roughly. Of all this, only ε∞ counts as a value.", "Electrons, at a point near k = (0.53, 0, −0.38): the conductivity mass is 1.1, and α uses ⟨√m⟩² = 1.1. Summed over the polar modes, α is 4.68, and with a mean phonon of 14 meV the length √(ħ/2mω) is 15.7 Å. The polaron is bound by 69.5 meV, and its mass is 4.8. With the band's anisotropy, the coupling is taken to add to the polaron's mass as α = 5.28 would in a round band. By direction and band, the masses run from about 0.70 to 2.1 or more, so one mass stands for them only roughly. Another valley at a point near k = (0.73, 0, −0.02), 0.06 eV further from the gap, is left out. None of these numbers for the electrons counts as a value, since the crystal would distort.", "Holes, at a point near k = (0.37, 0, −0.43): the conductivity mass is 0.97, and α uses ⟨√m⟩² = 1.3. Summed over the polar modes, α is 4.90, and with a mean phonon of 14 meV the length √(ħ/2mω) is 14.8 Å. The polaron is bound by 72.8 meV, and its mass is 13. With the band's anisotropy, the coupling is taken to add to the polaron's mass as α = 6.94 would in a round band. By direction and band, the masses run from about 0.47 to 7.1 or more, so one mass stands for them only roughly. The polaron's mass is unsure, since at so strong a coupling it rises steeply with any error in α, and the carrier may trap itself. None of these numbers for the holes counts as a value, since the crystal would distort."]}, "run_times": {"this_property": ["r²SCAN+rVV10 finite-difference Γ-point phonons with their ground state (24 atoms, 36 k-points): 16 min on 16 vCPUs (Intel Xeon).", "r²SCAN DFPT permittivity and Born charges with their ground state (24 atoms, 36 k-points, further k-points of its own for the field's response): 68 s on 16 vCPUs (Intel Xeon).", "r²SCAN+rVV10 single point with band energies, 6 runs (24 atoms, 16 k-points): from 5 s (bands at 5 k-points) to 28 s (bands at 197 k-points) on 16 vCPUs, summing to 99 s.", "r²SCAN+rVV10 single point with band energies (24 atoms, 16 k-points, bands at 1 k-point): 27 s on 4 vCPUs (Intel Xeon).", "Together these used 5.1 vCPU-hours."]}}